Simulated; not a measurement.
{"fragment": "Al(CH3)3", "formula": "AlC3H9", "covered_by": "PF3*, 3 in the cell, or 3.3 a nm²", "face": "CoAl(110)", "about": "Part of a network of reactions for the thermal atomic layer deposition of CoAl on itself. The slab was cut from the crystal at rev-vdW-DF2's lattice (a = 2.839 Å), and is 6.2 Å thick, with its lowest 50% of atoms held and Al and Co outermost. It's the face that NiAl and RhAl have lowest in rev-vdW-DF2, and its surface energy is 5% above that of CoAl's own lowest, (210), at the middle of the film's range of chemical potentials. In rev-vdW-DF2's tests of this slab with Cl, CO and an adatom, a finer k-mesh than the energies' moved an energy of adsorption by up to 0.02 eV (0.8%), a wider cell (where the site was the same) by 0.006 eV (0.3%), and more held layers by 0.04 eV (1.9%), where the percentages are of those energies' mean size. The clean slab has no moment in rev-vdW-DF2, but r²SCAN+rVV10 has a magnetic state that is 41 meV an atom lower, which isn't used.", "method": "Plane-wave PAW DFT in our DFT code. rev-vdW-DF2 made the structures and vibrations, from starts that learned potentials proposed, and r²SCAN+rVV10, optB88-vdW and RPBE are single points on those structures. optB88-vdW is close kin to rev-vdW-DF2, so their agreement shows little. RPBE has no dispersion, so it binds large fragments too weakly, to the slab and to each other. A star marks what is adsorbed. Energies are electronic, with no zero-point energy unless they say so. PET-MAD ran with D3 dispersion. The slab is Al32Co32, with its lowest 32 atoms held, in a cell of 0.91 nm² by 27.5 Å, with a dipole correction. Its k-mesh is 2×2 shifted for structures and 3×3 shifted for energies, which are extrapolated from a Gaussian smearing of 0.2 eV. Each energy had a search for lower electronic states. rev-vdW-DF2's also tested for a magnet, and the other methods have spin only where it found one. In a bond or a structure the slab's atoms are marked (s) and the layer's (l), and z is from the slab's highest atom under the layer alone. Atoms count as bonded within 1.22 times the sum of their covalent radii plus 0.1 Å, and hollows of different stacking aren't told apart. Wavenumbers are with the slab held still, so by the reduced mass the stretch of a bond to one of its atoms is too low, by up to about half where that atom is much the lighter. The layer is held still too, so the stretch of a heavy atom's bond to one of its light atoms can be several times too low. The layer's copies are spectators, and whatever the equation names is added to them. Every structure has that same count, which stay whole on the slab but are arranged anew, and its energy is taken against the layer alone, as its own search arranged it, which needn't be the lowest way. What is added can squeeze the spectators into the rest of a small cell, which can cost more than on a wide face at this coverage. Only a metal atom that is added, bare or in a complex, may bond to spectators, and not if one of its ligands is their like. Any other bond to one counts as another species, and so as another step. Whether such a layer would form, or last at a process's temperature, isn't tested here.", "the_layer_alone_in_rev-vdW-DF2": {"copies_by_their_bonds": {"P to 1 Co": 3}}, "known_errors": ["Against 9 binding energies of H, O and small molecules on Ru, Rh and Ir, derived from measurements, the mean absolute error was 0.33 eV (29% of the mean size) in rev-vdW-DF2, 0.49 (43%) in r²SCAN+rVV10, 0.33 (29%) in optB88-vdW and 0.29 (25%) in RPBE. In rev-vdW-DF2, all of them were too strong. RPBE's error is mostly that of NH₃ and two alkanes, which it binds too weakly or not at all. In rev-vdW-DF2, 7 differences between them of over 0.2 eV (0.61 on average) were 25% off, and 100% had the right sign. So rev-vdW-DF2 missed our pass mark (0.2 eV and 25%, with differences under 50% off and 85% right in sign). Trends between faces are barely tested. No measured case had a halogen, a precursor or a large ligand, or was on Mo or a compound.", "In all 26 whole reactions that were checked against tabulated enthalpies (of metal halides, carbonyls and RuO₄), all four methods put the way from the gaseous precursor to the film too far uphill, by a mean 1.6 to 1.9 eV a molecule (47% to 57% of the mean size). Their spread doesn't show this error, and how it's shared among the steps is unknown.", "That check is of clean faces. Among spectators only two values were checked, water's binding among O on Ru and CO's barrier to burning among O on Rh (with 0.44 of a layer, against the measured 0.5), and the mean absolute error was 0.18 eV (20% of the mean size) in rev-vdW-DF2, 0.33 (37%) in r²SCAN+rVV10, 0.18 (21%) in optB88-vdW and 0.27 (30%) in RPBE. These are too few for a pass.", "A lower arrangement may exist. A fragment that is no step's reactant has seldom had such a start.", "Of 161 random states and tops on covered faces, a search twice as long from another seed found one lower by over 0.1 eV for 29 (18%), by 1.12 eV at most, and only a higher one for 25. It found one for 1 of the 2 that had none.", "In 14 random cases with no spin in the narrower cells, VASP's r²SCAN+rVV10 gave the saddles' heights over their two ends within 0.008 eV of this program's on average (1.0% of their mean size), and 0.04 eV at worst."], "search": "The learned potential PET-MAD relaxed 56 starts, and then 32 changes to the lowest. The starts brought the free molecule down onto the layer or into a hole in it, or took its poses from the clean face, so a lower form may lie behind a barrier. Some were set aside, as it broke up (4 starts); a spectator broke up (2 starts). Another learned potential relaxed the lowest again. DFT relaxed 5 of the proposed structures.", "reaction": "Al(CH3)3(g) → Al(CH3)3*", "its_energy_eV": {"covered": {"rev-vdW-DF2": -0.89, "r²SCAN+rVV10": -1.31, "optB88-vdW": -0.82, "RPBE": 0.94, "range": "2.25 eV, 227% of their mean size (0.49 eV without RPBE)", "signs": "differ, but only by RPBE's"}, "clean": {"rev-vdW-DF2": -1.33, "r²SCAN+rVV10": -1.7, "optB88-vdW": -1.21, "RPBE": -0.18}}, "rise_from_the_clean_face_eV": {"rev-vdW-DF2": 0.44, "r²SCAN+rVV10": 0.39, "optB88-vdW": 0.39, "RPBE": 1.11, "range": "0.72 eV, 124% of their mean size (0.05 eV without RPBE)", "signs": "agree"}, "entrance": "PET-MAD pressed the molecule through the layer onto the slab and lifted it off in several ways, and DFT relaxed only the highest point of the lowest one or two, with the height of its centre held and springs that keep its bonds from stretching far, which can raise it. A point whose layer then moved by over 0.8 Å is passed over, so the easiest way in may be lower. It lay 4.9 Å from the slab, and at -0.17 eV against the free molecule in rev-vdW-DF2. So no clear barrier over the gas was seen, but the potential may hide one further in.", "in_rev-vdW-DF2": {"bonded": "Al to 1 Al and 2 Co; C to 1 Co (×2)", "bonded_on_the_clean_face": "Al to 1 Al and 2 Co; C to 1 Co (×2)", "bonds_to_the_slab_Å": {"Al1–Co(s)": [2.37, 2.49], "Al1–Al(s)": [2.64], "C2–Co(s)": [2.12], "C10–Co(s)": [2.22]}, "own_bonds_Å": {"Al1–C2": 2.19, "Al1–C6": 1.97, "Al1–C10": 2.07}, "bader_charge_e": 0.2, "bader_charges_e": {"Al1": 1.91, "C2": -0.55, "C6": -0.7, "C10": -0.62}, "work_function_eV": {"the_layer_alone": 5.49, "with_it": 4.91}, "wavenumbers_cm-1": "96 118 154 174 181 201 220 236 269 317 338 346 405 497 574 622 667 673 680 703 711 1196 1238 1286 1381 1384 1405 1412 1416 1440 2770 2799 2899 2940 2996 3006 3007 3049 3094", "to_the_nearest_spectators_Å": ["H11–F(l) 2.26", "H11–P(l) 2.84", "Al1–F(l) 3.15"], "structure_Å": "Al1 0.00 0.00 1.97; C2 -0.23 -2.18 1.93; H3 -0.14 -3.28 1.91; H4 0.61 -1.97 2.64; H5 -1.17 -2.07 2.49; C6 -0.98 0.25 3.65; H7 -2.07 0.28 3.49; H8 -0.70 1.16 4.19; H9 -0.78 -0.61 4.32; C10 1.88 0.81 2.27; H11 2.96 0.87 2.19; H12 1.56 1.67 2.88; H13 1.81 -0.08 2.95; Al(s) -1.15 1.10 -0.14; Co(s) -0.32 -1.30 0.01; Co(s) 1.34 1.02 0.13; F(l) 4.04 2.71 2.96; P(l) 4.79 -1.29 2.02; F(l) -0.39 3.02 2.76"}, "doubts": ["Some of these results are doubtful; see the notes after them."], "notes_on_the_results": {"doubts": ["On PET-MAD 6 of 56 starts of Al(CH3)3* broke up, so it may split where it reaches the slab, as most of those starts put it in a ready hole in the layer. Its state is only the lowest that stayed whole.", "In rev-vdW-DF2 1 of 4 starts of Al(CH3)3* on the clean face didn't stay as they were. The lowest of those became Al(CH3)2* + CH3*, 0.58 eV below the given state, which may be short-lived.", "On PET-MAD 50 of 112 starts of Al(CH3)3* on the clean face broke up, so it may split as it lands. Its state is only the lowest that stayed whole."]}, "run_times": ["a search for a fragment's layers with the learned potential PET-MAD (96 atoms): 2,030 s on 16 vCPUs (AMD EPYC).", "anneals by molecular dynamics, and relaxations with a learned potential, and not DFT (76 atoms): 91 s on one shared H100.", "relaxations with a learned potential, and not DFT, 2 runs (76 to 89 atoms): 1 s each on one shared H100.", "rev-vdW-DF2 relaxation of a slab in our DFT code, 10 runs (76 to 89 atoms): 34 to 282 s each on 16 vCPUs (AMD EPYC, Intel Xeon).", "rev-vdW-DF2 single point on a slab in our DFT code, with a search for lower electronic states, 7 runs (76 to 89 atoms): 16 to 2,793 s each on 16 vCPUs (AMD EPYC, Intel Xeon).", "a search for a fragment's poses with the learned potential PET-MAD (77 atoms): 1,484 s on 16 vCPUs (AMD EPYC).", "a search for a fragment's poses among spectators with the learned potential PET-MAD (89 atoms): 879 s on 16 vCPUs (AMD EPYC).", "r²SCAN+rVV10 single point on a slab in our DFT code, with a search for lower electronic states, 4 runs (76 to 89 atoms): 114 to 260 s each on 16 vCPUs (AMD EPYC, Intel Xeon).", "optB88-vdW single point on a slab in our DFT code, with a search for lower electronic states, 4 runs (76 to 89 atoms): 37 to 102 s each on 16 vCPUs (AMD EPYC, Intel Xeon).", "RPBE single point on a slab in our DFT code, with a search for lower electronic states, 4 runs (76 to 89 atoms): 25 to 80 s each on 16 vCPUs (AMD EPYC, Intel Xeon).", "rev-vdW-DF2 force constants of an adsorbate by finite differences in our DFT code, 3 runs (89 atoms): 286 to 680 s each on 16 vCPUs (AMD EPYC, Intel Xeon).", "rev-vdW-DF2 relaxation with a molecule's height held in our DFT code, with the learned potential PET-MAD choosing the steps, 2 runs (89 atoms): 72 to 89 s each on 16 vCPUs (AMD EPYC)."]}